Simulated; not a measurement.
{"formula": "Ca2CuRuO6", "space_group": "P2_1/c", "property": "orbital make-up of the electronic states", "method": {"name": "r²SCAN+U (U = 3 eV on Cu), with Löwdin's projections of the states", "program": "our DFT code", "known_error": "In our tests on eleven compounds of Cr to Ni, VASP's U, which acts on other orbitals than our DFT code's, gave the d states 1 to 9 points more of the valence edge, in one made the lowest empty state another band's, and moved the d states' centre up by up to 0.4 eV and the anion's p down by up to 0.6 in the five where those were compared, while another choice of orbitals often changes a share by 10 to 60% of itself."}, "notes": ["Our DFT code projects the states on free atoms' orbitals, made orthogonal by Löwdin's method, and our own script averages over energy, so counts and shares are approximate.", "A shell's centre is the mean energy of the middle 80% of its filled states, over all its element's atoms, and its marks are the means around their 10% and 90% points. Its count includes its share of the bonds, so a formally empty shell has one too.", "What a shell has below the lowest energy that is counted, as in the 2s bands of N, O and F, is left out, so its count can be short.", "Energies are from the valence-band top, and states are counted down to −12 eV. A shell may have gaps between its marks, so its centre is a mean and needn't be a level. Weight in a distant band can pull a mark far out, and the centre too.", "The U lowers the filled states of the shell that it acts on and raises the empty ones, so these figures depend on its size.", "The shares of the highest filled and the lowest empty state are means over any states that are degenerate with them. Those within 0.3 eV can differ, since a flatter band nearby can outweigh that state.", "The rest of the states lies in shells that aren't named, such as most elements' outer s, or in no orbital, as between the atoms. Most metals' empty p shells aren't projected on, so their neighbours' counts and shares take in part of that weight.", "The empty d shell of Ca is projected on for the shares, and not for the counts.", "The d shell of Ca is wide enough to take in part of the neighbours' states, so its weight in the filled states can be too high.", "The remaining notes are on the crystal's structure and ground state.", "r²SCAN+U can choose the wrong magnetic order, or give one to a crystal that really has none.", "Where Cu is beyond divalent, the gap and the moments can be false: r²SCAN with a U gave both to LaCuO₃, whose films are paramagnetic metals (Wang et al., arXiv:2504.07369, 2025)."], "caution": "The crystal's structure or ground state is in some doubt; see the notes after the results.", "structure": {"cell": {"a": 5.332, "b": 5.517, "c": 9.234, "beta": 125.05}, "sites": [["Ca", "4e", 0.2342, 0.0597, 0.7486], ["Cu", "2a", 0, 0, 0], ["Ru", "2d", 0.5, 0, 0.5], ["O", "4e", 0.1585, 0.1966, 0.4534], ["O", "4e", 0.258, 0.7101, 0.45], ["O", "4e", 0.3467, 0.0266, 0.2533]], "relaxed_in": "r²SCAN+U (U = 3 eV on Cu)", "starting_structure": "a calculated one from the Alexandria database"}, "values": {"filled_shells": {"Cu 3d": {"electrons_per_atom": 9.0, "centre_eV": -4.79, "lower_mark_eV": -6.5, "upper_mark_eV": -2.1}, "Ru 4d": {"electrons_per_atom": 5.5, "centre_eV": -4.68, "lower_mark_eV": -6.6, "upper_mark_eV": -0.6}, "O 2p": {"electrons_per_atom": 5.0, "centre_eV": -3.02, "lower_mark_eV": -6.0, "upper_mark_eV": -1.1}}, "shares_within_0.3_eV_of_the_valence_band_top_percent": {"O 2p": 57, "Ru 4d": 33, "Cu 3d": 5, "Ca 3d": 2, "the rest": 3}, "shares_within_0.3_eV_of_the_conduction_band_bottom_percent": {"O 2p": 47, "Cu 3d": 31, "Ru 4d": 15, "Ca 3d": 2, "the rest": 5}, "shares_of_the_highest_filled_state_percent": {"O 2p": 62, "Ru 4d": 35, "Ca 3d": 1, "the rest": 2}, "shares_of_the_lowest_empty_state_percent": {"O 2p": 42, "Ru 4d": 25, "Cu 3d": 25, "Ca 3d": 2, "the rest": 6}, "other_spins_edge_below_the_valence_band_top_eV": 0.73, "other_spins_edge_above_the_conduction_band_bottom_eV": 0.72, "top_and_bottom_have_opposite_spins": false}, "ground_state": {"method": "r²SCAN+U", "program": "our DFT code", "energy_above_hull_meV_per_atom": 29, "magnetic_order": "ferrimagnetic"}, "notes_on_the_results": {"notes": ["The remaining notes are on the crystal's structure and ground state.", "The electrons with a U may settle in several states, and this is the lowest that a search found in this cell.", "The crystal has moments on Ru, which has no U, and in our tests on such compounds so narrow a gap in r²SCAN+U was typically a seventh of HSE06's.", "The ground state leaves out spin–orbit coupling, which is strong on Ru, and can change or remove the moments, and with them the order and any gap."]}, "run_times": {"this_property": ["Our DFT code, r²SCAN+U single point with density of states, 2 runs (20 atoms, 144 k-points, 880-point k-mesh for the density of states, spin-polarised): 1.9 to 2.2 min each on 16 vCPUs (AMD EPYC).", "Of these, the runs added for the analysis of the shells (methods run: r²SCAN+U) used 35 vCPU-minutes.", "Of these, the runs added for the analysis of the band edges (methods run: r²SCAN+U) used 30 vCPU-minutes.", "A calculation may also rest on runs that weren't added for it."]}}